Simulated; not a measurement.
{"formula": "KCuThSe2S", "space_group": "Cmcm", "property": "refractive index and optical absorption", "method": {"name": "r²SCAN+rVV10 by independent particles, moved to HSE06's gap, without excitons, local fields, phonons or spin–orbit coupling", "program": "dft", "known_error": "In our tests on 54 crystals with direct gaps over 1.2 eV, it missed the refractive index measured below the gap by 3% on average, while Abbe numbers were about a quarter too high, and absorption near the edge was often only half the measured."}, "notes": ["The onsets share the error of HSE06's gap. In our tests on 80 compounds of Cu or Ag, HSE06 missed the measured gap by 0.35 eV on average, and was usually too narrow.", "Coordinates of k are in the reciprocal axes of the conventional cell.", "The remaining notes are on the crystal's structure and ground state.", "r²SCAN+rVV10 puts Cu's and Ag's filled d levels too high, so such a compound's gap is typically 0.6 to 1.1 eV too narrow, and can close."], "values": {"refractive_index_at_long_wavelengths": 2.43, "electronic_permittivity": 5.89, "refractive_index_at_589_nm": 2.6, "refractive_index_at_589_nm_by_polarisation": {"along a": 2.68, "along b": 2.44, "along c": 2.66}, "birefringence_at_long_wavelengths": 0.19, "birefringence_at_589_nm": 0.239, "abbe_number": null, "onset_of_direct_absorption_at_1_per_μm_eV": 2.95, "onset_above_band_gap_eV": 0.39, "onset_of_direct_absorption_at_10_per_μm_eV": 3.55, "direct_absorption_at_589_nm_per_μm": 0, "efficiency_of_an_ideal_solar_cell_0.5_μm_thick_by_direct_absorption_percent": 5.1}, "structure": {"cell": {"a": 4.15, "b": 14.058, "c": 10.633}, "sites": [["K", "4c", 0, 0.2654, 0.25], ["Cu", "4c", 0, 0.5328, 0.25], ["Th", "4a", 0, 0, 0], ["Se", "8f", 0, 0.3641, 0.5652], ["S", "4c", 0, 0.9419, 0.25]], "relaxed_in": "r²SCAN+rVV10", "starting_structure": "a calculated one from the Open Quantum Materials Database"}, "ground_state": {"method": "r²SCAN+rVV10", "program": "dft", "energy_above_hull_meV_per_atom": 0, "magnetic_order": "none"}, "notes_on_the_results": {"notes": ["Every transition is moved up by 0.65 eV, which makes the least direct gap 2.64 eV, as in HSE06. The band gap in HSE06 is 2.57 eV, and without phonons nothing is absorbed between the two.", "The transition across r²SCAN+rVV10's least direct gap, at the zone-boundary point k = (0, 1, 0), is weak: its Kane energy 2|p|²/m is 0.04 eV, as a mean over polarisations (0.11 along a, 0.00 along b and 0.00 along c). That is summed over the 2 transitions within about 0.03 eV of the lowest. The first transition at that point whose mean Kane energy is 1 eV or more lies 0.74 eV higher.", "Direct absorption that is under 1 per μm, but can still matter in a thick piece, begins at the least direct gap of 2.64 eV.", "Some polarisation reaches 1 per μm at 2.92 eV, and at 3.24 eV all of them do, a spread of 0.32 eV. By axis, it is first reached at 3.24 eV along a, 2.92 eV along b and 3.07 eV along c.", "Up to 10 eV, the mean ε₂, smoothed by 0.1 eV, has peaks of 8.1 at 4.0 eV, 6.6 at 6.3 eV and 7.2 at 7.6 eV.", "The mean index rises by 0.1589 from 656 to 486 nm, for an Abbe number of 10.1, which doesn't count, since the crystal absorbs at or near those wavelengths.", "Sunlight (AM1.5G) offers 5.4 mA/cm² above the band gap of 2.57 eV, of which a film 500 nm thick on a mirror, with no reflection at its front, absorbs 2.5 by direct transitions. With only the radiative loss of a perfect absorber with that gap, a film's efficiency would be 5.1%.", "Spin–orbit coupling, which is left out, narrows the band gap by 0.06 eV, but hardly changes the least direct one."]}, "run_times": {"this_property": ["HSE06 single point with band energies (12 atoms, 48 k-points, bands at 1 k-point): 45 s on 16 vCPUs (Intel Xeon).", "r²SCAN+rVV10 single point with independent-particle optics (12 atoms, 81 k-points, 159 bands, k·p interpolation between the k-points): 59 s on 4 vCPUs (AMD EPYC).", "r²SCAN+rVV10 single point with independent-particle optics (12 atoms, 81 k-points, 1 k-point for the optics, 46 empty bands): 90 s on 4 vCPUs (Intel Xeon).", "Together these used 22 vCPU-minutes."]}}